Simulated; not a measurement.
{"formula": "CoFeCrO4", "space_group": "P4_122", "property": "band gap and magnetic moments under pressure", "method": {"name": "r²SCAN+U (U = 2.3 eV on Co, 2.5 eV on Fe and 1 eV on Cr), from cells of slightly less and more volume with the shape and atoms relaxed, at 0 K", "program": "dft", "known_error": "In our tests of r²SCAN on nine mostly stiff crystals without moments, the gap's dE/d ln V was on average 1.0 eV from the measured one and its dE/dP 7 meV per GPa, though a soft crystal's error per GPa can be many times that, and those tests say nothing of a magnet's slopes."}, "notes": ["The remaining notes are on the crystal's structure and ground state.", "A non-collinear magnetic order, of which none was calculated, may be lower.", "In our tests on oxides, the gap in r²SCAN with a U missed measured ones by 0.5 eV on average, and was about as often too wide as too narrow.", "r²SCAN+U can choose the wrong magnetic order, or give one to a crystal that really has none."], "caution": "The crystal's structure or ground state is in some doubt; see the notes after the results.", "values": {"gap_slope_with_pressure_meV_per_GPa": -12.7, "gap_slope_with_log_volume_eV": 2.41, "least_direct_gap_slope_with_log_volume_eV": 1.32, "log_moment_slope_with_log_volume": 0.17, "hydrostatic_bulk_modulus_GPa": 190}, "structure": {"cell": {"a": 5.943, "c": 8.392}, "sites": [["Co", "4c", 0.2512, 0.2512, 0.375], ["Fe", "4a", 0, 0.2516, 0], ["Cr", "4b", 0.5, 0.2514, 0], ["O", "8d", 0.0224, 0.2533, 0.7585], ["O", "8d", 0.2533, 0.4787, 0.9874]], "relaxed_in": "r²SCAN+U (U = 2.3 eV on Co, 2.5 eV on Fe and 1 eV on Cr)", "starting_structure": "a calculated one from the Open Quantum Materials Database"}, "ground_state": {"method": "r²SCAN+U", "program": "dft", "energy_above_hull_meV_per_atom": 8, "band_gap_eV": 1.72, "magnetic_order": "ferrimagnetic"}, "notes_on_the_results": {"notes": ["With 2% less and more volume (steps of 0.02 in ln V), and the shape and atoms relaxed, in the same magnetic order, the pressure changes by +3.97 and −3.64 GPa, which is a bulk modulus of 190 GPa. Each 1% of volume changes a by 0.33% and c by 0.34%.", "The r²SCAN+U gap changes by −49 meV when squeezed and by +47 meV when stretched, so dE/d ln V is 2.41 eV and dE/dP is −12.7 meV per GPa.", "The least direct gap changes by −28 meV when squeezed and by +25 meV when stretched, so its dE/d ln V is 1.32 eV and its dE/dP is −6.9 meV per GPa.", "The integral of the spin density's size, which is 1.49 μB per atom, changes by −0.35% when squeezed and by +0.34% when stretched, so d ln m/d ln V is 0.17. The net moment doesn't change.", "The remaining notes are on the crystal's structure and ground state.", "In rougher runs, whose k-points may differ, another magnetic order lies only 0.6 meV per Co or Fe or Cr atom above the one that is given, and has a gap in r²SCAN+U that is about 0.3 eV narrower.", "In its magnetic order, a distortion shifts atoms by up to 0.01 Å, which is averaged out in the structure that is given."]}, "run_times": {"this_property": ["r²SCAN+U relaxation in a fixed cell, 7 runs (28 atoms, 150 k-points, spin-polarised): from 47 s (2 steps) to 4.5 min (4 steps) on 16 vCPUs, summing to 14 min.", "r²SCAN+U single point with band energies, 3 runs (28 atoms, 150 k-points, bands at 54 k-points, spin-polarised): 59 s to 1.9 min each on 16 vCPUs, summing to 4.0 min.", "Together these used 4.9 vCPU-hours."]}}